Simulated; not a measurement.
{"formula": "CsNpVCl6", "space_group": "P312", "property": "magnetic ground state among collinear orders", "method": {"name": "r²SCAN+U (U = 1 eV on Np and 1 eV on V)", "program": "dft", "known_error": "On oxides and halides with a U in our tests, it told rightly whether a magnet has a net moment or is an antiferromagnet in 158 of 184, missed measured ordered moments by 0.3 μB on average, and gave an order to 10 of 11 that really have none."}, "notes": ["The moments are spins alone, and a site's is that within a sphere whose radius is about 0.4 of its atom's shortest bond.", "The values with spin–orbit coupling rest on a further run, with no atom moved and the spins started along c. All the others leave it out. A small change in an actinide's spin doesn't show that the coupling matters little.", "The moments on neptunium are the spins alone, without the orbital moment, which opposes the spin and is usually as large or larger. The real moments on neptunium, and their order, may be quite different, or they may vanish.", "In our tests on five chlorides and bromides, the gap in r²SCAN with a U was up to 1.5 eV too narrow."], "caution": "Some of these results are doubtful; see the notes after them.", "structure": {"cell": {"a": 6.802, "c": 7.907}, "sites": [["Cs", "1a", 0, 0, 0], ["Np", "1d", "1/3", "2/3", 0.5], ["V", "1f", "2/3", "1/3", 0.5], ["Cl", "6l", 0.3791, 0.0267, 0.3092]], "relaxed_in": "r²SCAN+U (U = 1 eV on Np and 1 eV on V)", "starting_structure": "a calculated one from the Alexandria database"}, "values": {"magnetic_order": "ferromagnetic", "kind_of_order_is_decided_in_this_method": false, "net_moment_μB_per_formula_unit": 7.0, "magnetisation_T": 0.26, "site_moments_μB": {"Np": 3.71, "V": 2.52}, "with_spin_orbit": {"sizes_of_spin_moments_μB": {"Np": 3.58, "V": 2.52}, "net_spin_moment_μB_per_formula_unit": 6.87}, "without_it_on_the_same_k_points": {"sizes_of_spin_moments_μB": {"Np": 3.71, "V": 2.52}, "net_spin_moment_μB_per_formula_unit": 7.0}, "list_of_orders": [{"order": "parallel spins", "energy_meV_per_magnetic_atom": 0}, {"order": "spins opposed in none of the Np–V pairs at 3.93 Å and all of the Np–Np pairs at 7.91 Å", "energy_meV_per_magnetic_atom": 0.0}, {"order": "spins opposed in 1/3 of the Np–V pairs at 3.93 Å and all of the Np–Np pairs at 7.91 Å", "energy_meV_per_magnetic_atom": 1.1}, {"order": "spins opposed in all of the Np–V pairs at 3.93 Å and all of the Np–Np pairs at 7.91 Å", "energy_meV_per_magnetic_atom": 3.0}, {"order": "Np opposed to V (spins opposed in all of the Np–V pairs at 3.93 Å and none of the Np–Np pairs at 7.91 Å)", "energy_meV_per_magnetic_atom": 3.1}]}, "ground_state": {"method": "r²SCAN+U", "program": "dft", "energy_above_hull_meV_per_atom": 68}, "notes_on_the_results": {"notes": ["By their coarse meshes of k-points, the list's energies can be several meV off.", "The magnetic order is undecided, since the lowest states are too close to rank with confidence. One of them has opposed spins and no net moment, and the values are for another.", "This is the lowest state found from eight collinear starts. The list's distances and energies, per Np or V atom, are from rougher runs with fewer k-points, on the structure relaxed from parallel spins. With the full k-points, and relaxed only where that promised a gain, the best other state lies within 0.1 meV per Np or V atom of it. In the rougher runs, an opposed order at +2.1 meV per Np or V atom has a gap in r²SCAN+U that is 0.08 eV wider than parallel spins'. The list leaves out further states, from +1.1 up.", "The electrons with a U may settle in several states, and this is the lowest that a search found in this cell. A run that starts from free atoms' orbitals, with high parallel spins, ends instead in another insulating state. That lies 4 meV per atom above the lowest state that a search of the orbitals finds, with both on a starting guess that a learned potential had relaxed and DFT hadn't."]}}